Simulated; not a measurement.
{"formula": "Y2O3", "space_group": "Ia-3", "property": "the elastic constants, and the bulk, shear and Young's moduli", "method": {"name": "small strains, starting from the crystal as relaxed in LAK", "program": "VASP 6.6.1", "run_in": "LAK", "as_run": ["VASP strained the relaxed crystal, in LAK."], "in_general": "The cell is strained slightly along each independent direction, its atoms are relaxed, and the elastic constants are read from the stresses, in the ground state's own method and magnetic order. The moduli are Hill's means for a dense polycrystal at 0 K. They say how a perfect crystal gives at first, and nothing of when it yields or breaks. Our DFT code, VASP or ABINIT gives the forces and stresses, and our own scripts fit the constants to them. Outside our DFT code they also relax the atoms, and they correct VASP's stress for its cutoff."}, "notes": ["VASP strained the relaxed crystal, in LAK."], "structure": {"cell": {"a": 10.699}, "sites": [["Y", "8a", 0, 0, 0], ["Y", "24d", 0.2817, 0, 0.25], ["O", "48e", 0.0983, 0.141, 0.6298]], "relaxed_in": "LAK", "starting_structure": "a measured one from the Crystallography Open Database"}, "values": {"bulk_modulus_in_GPa": 145, "shear_modulus_in_GPa": 66, "Young's_modulus_in_GPa": 172}, "notes_on_the_results": {"notes": ["Elastic constants in GPa (atoms relaxed under strains of about 1%): C₁₁ = 219, C₁₂ = 108, C₄₄ = 74.3.", "A polycrystal, by Hill's mean: bulk modulus 145 GPa, shear modulus 66.0 GPa, Young's modulus 172 GPa, Poisson's ratio 0.30."]}, "run_times": {"this_calculation": ["The learned potential PET-OMat, finite-difference Hessian to precondition DFT's relaxation, 3 runs (40 atoms): 13 to 16 s each on 4 vCPUs (Intel Xeon), summing to 44 s.", "VASP, LAK relaxation in a fixed cell for the elastic constants, 2 runs (40 atoms, 32 k-points, 3 steps): 13 to 14 min each on 32 vCPUs.", "VASP, LAK relaxation in a fixed cell for the elastic constants (40 atoms, 32 k-points, 2 steps): 13 min on 16 vCPUs (AMD EPYC).", "Together these used 18 vCPU-hours."]}}